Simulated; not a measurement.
{"series": "H in the O vacancy + H on a nearby anion → the vacancy + H₂, in a cell of charge +2, at the vacancy that O95 leaves in a stack of amorphous Al₂O₃ on amorphous InGa₃Zn₂O₈, and in stacks made from the same glass, by the channel's share of In among In and Ga", "what_changes": "the channel's share of In among In and Ga, and with it the glass's own bonds and built-in field, as it rearranged when its cations were replaced. So a change between members is partly an accident of this small cell, and needn't have the sign of the mean over a film", "about": "These values are gathered from the members' own records, and the series may have further members that aren't given here. A pair of members is compared in the methods that have both. The methods disagree on it if two put it in opposite orders, each by more than any stated margin, and it's otherwise too close to tell if one is within that margin. Signs are counted likewise. A percentage is null where the mean size is within the margin. Agreement between methods doesn't show that they're right.", "quantities": [{"quantity": "the barrier from the start, in eV", "methods_and_checks": ["Plane-wave PAW DFT, with waves that fade out about a cutoff of 510 eV and end at 561, the one k-point (¼, ¼, ¼) and 0.01 eV of Gaussian smearing. A learned potential proposed each route, and r²SCAN and HSE06 each relaxed its ends and its elastic band, unless a member's note says otherwise. The other hybrids are single points on HSE06's path, and the other functionals on r²SCAN's. Each member has its own lowest route, so the partner atoms can differ, as well as what the series changes. A route has a start and an end. Each is this route's own local minimum, with the reactants or the products side by side, and their lowest form can lie well under it. Against 10 measured activation energies of H₂'s reaction with dangling bonds and of the H's loss, with zero-point terms, HSE06 was 0.35 eV off on average (16% of their size). That missed our marks, but beat predicting no change between like cases. The others' mean misses were: HISS 0.36 eV (17%), r²SCAN 0.39 eV (18%). At the Si and Ge of a channel, its barriers counted from H₂ in the gas were on average 0.33 eV too low (21%), and its energies to free an H atom 0.48 eV too high (18%). Some of the measured barriers count from H₂ dissolved in the oxide, which could move that first error by 0.1 eV (6%) either way. Those are all in Si, SiGe, SiC or SiO₂, and no other material's, passivant's or step's energy was checked."], "members": [{"member": "25%: a vacancy of O, with amorphous InGa₃Zn₂O₈", "note": "In r²SCAN another route's start, with the reactants placed otherwise, lies 0.07 eV under this one's, so the barrier from there is that much higher.", "HSE06": 1.26, "HISS": 1.38, "r²SCAN": 1.16}, {"member": "50%: a vacancy of O, with amorphous InGaZnO₄", "note": "In r²SCAN another route's start, with the reactants placed otherwise, lies 1.08 eV under this one's, so the barrier from there is that much higher. The two paths differ in whether In38–O138 changes, so some of the functionals' spread may come from that.", "HSE06": 0.36, "HISS": 0.48, "r²SCAN": 0.18}, {"member": "75%: a vacancy of O, with amorphous In₃GaZn₂O₈", "HSE06": 1.46, "HISS": 1.5, "r²SCAN": 1.32}], "agreement": {"margin": 0.05, "all methods": {"on_each_member's_sign": {"agree": 3, "disagree": 0}, "on_each_pair's_order": {"agree": 3, "disagree": 0}}, "HISS against HSE06": {"on_each_member's_sign": {"agree": 3, "disagree": 0}, "on_each_pair's_order": {"agree": 3, "disagree": 0}, "mean_difference": 0.0933, "mean_absolute_difference_as_percent_of_the_mean_size": 9.1, "mean_absolute_difference_in_changes_between_members_as_percent_of_their_mean_size": 7.3}, "r²SCAN against HSE06": {"on_each_member's_sign": {"agree": 3, "disagree": 0}, "on_each_pair's_order": {"agree": 3, "disagree": 0}, "mean_difference": -0.14, "mean_absolute_difference_as_percent_of_the_mean_size": 13.6, "mean_absolute_difference_in_changes_between_members_as_percent_of_their_mean_size": 7.3}}}, {"quantity": "the reverse barrier, in eV", "methods_and_checks": ["Plane-wave PAW DFT, with waves that fade out about a cutoff of 510 eV and end at 561, the one k-point (¼, ¼, ¼) and 0.01 eV of Gaussian smearing. A learned potential proposed each route, and r²SCAN and HSE06 each relaxed its ends and its elastic band, unless a member's note says otherwise. The other hybrids are single points on HSE06's path, and the other functionals on r²SCAN's. Each member has its own lowest route, so the partner atoms can differ, as well as what the series changes. A route has a start and an end. Each is this route's own local minimum, with the reactants or the products side by side, and their lowest form can lie well under it. Against 10 measured activation energies of H₂'s reaction with dangling bonds and of the H's loss, with zero-point terms, HSE06 was 0.35 eV off on average (16% of their size). That missed our marks, but beat predicting no change between like cases. The others' mean misses were: HISS 0.36 eV (17%), r²SCAN 0.39 eV (18%). At the Si and Ge of a channel, its barriers counted from H₂ in the gas were on average 0.33 eV too low (21%), and its energies to free an H atom 0.48 eV too high (18%). Some of the measured barriers count from H₂ dissolved in the oxide, which could move that first error by 0.1 eV (6%) either way. Those are all in Si, SiGe, SiC or SiO₂, and no other material's, passivant's or step's energy was checked."], "members": [{"member": "25%: a vacancy of O, with amorphous InGa₃Zn₂O₈", "note": "In r²SCAN another route's start, with the reactants placed otherwise, lies 0.07 eV under this one's, so the barrier from there is that much higher.", "HSE06": 0.19, "HISS": 0.29, "r²SCAN": 0.13}, {"member": "50%: a vacancy of O, with amorphous InGaZnO₄", "note": "In r²SCAN another route's start, with the reactants placed otherwise, lies 1.08 eV under this one's, so the barrier from there is that much higher. The two paths differ in whether In38–O138 changes, so some of the functionals' spread may come from that.", "r²SCAN": 0.51}, {"member": "75%: a vacancy of O, with amorphous In₃GaZn₂O₈", "HSE06": 0.16, "HISS": 0.17, "r²SCAN": 0.17}]}, {"quantity": "the reaction energy, in eV", "methods_and_checks": ["Plane-wave PAW DFT, with waves that fade out about a cutoff of 510 eV and end at 561, the one k-point (¼, ¼, ¼) and 0.01 eV of Gaussian smearing. A learned potential proposed each route, and r²SCAN and HSE06 each relaxed its ends and its elastic band, unless a member's note says otherwise. The other hybrids are single points on HSE06's path, and the other functionals on r²SCAN's. Each member has its own lowest route, so the partner atoms can differ, as well as what the series changes. A route has a start and an end. Each is this route's own local minimum, with the reactants or the products side by side, and their lowest form can lie well under it. Against 10 measured activation energies of H₂'s reaction with dangling bonds and of the H's loss, with zero-point terms, HSE06 was 0.35 eV off on average (16% of their size). That missed our marks, but beat predicting no change between like cases. The others' mean misses were: HISS 0.36 eV (17%), r²SCAN 0.39 eV (18%). At the Si and Ge of a channel, its barriers counted from H₂ in the gas were on average 0.33 eV too low (21%), and its energies to free an H atom 0.48 eV too high (18%). Some of the measured barriers count from H₂ dissolved in the oxide, which could move that first error by 0.1 eV (6%) either way. Those are all in Si, SiGe, SiC or SiO₂, and no other material's, passivant's or step's energy was checked."], "members": [{"member": "25%: a vacancy of O, with amorphous InGa₃Zn₂O₈", "note": "In r²SCAN another route's start, with the reactants placed otherwise, lies 0.07 eV under this one's, so the barrier from there is that much higher.", "HSE06": 1.07, "HISS": 1.09, "r²SCAN": 1.04}, {"member": "50%: a vacancy of O, with amorphous InGaZnO₄", "note": "In r²SCAN another route's start, with the reactants placed otherwise, lies 1.08 eV under this one's, so the barrier from there is that much higher. The two paths differ in whether In38–O138 changes, so some of the functionals' spread may come from that.", "HSE06": -0.32, "HISS": -0.48, "r²SCAN": -0.33}, {"member": "75%: a vacancy of O, with amorphous In₃GaZn₂O₈", "HSE06": 1.29, "HISS": 1.33, "r²SCAN": 1.15}], "agreement": {"margin": 0.05, "all methods": {"on_each_member's_sign": {"agree": 3, "disagree": 0}, "on_each_pair's_order": {"agree": 3, "disagree": 0}}, "HISS against HSE06": {"on_each_member's_sign": {"agree": 3, "disagree": 0}, "on_each_pair's_order": {"agree": 3, "disagree": 0}, "mean_difference": -0.0333, "mean_absolute_difference_as_percent_of_the_mean_size": 8.2, "mean_absolute_difference_in_changes_between_members_as_percent_of_their_mean_size": 12.4}, "r²SCAN against HSE06": {"on_each_member's_sign": {"agree": 3, "disagree": 0}, "on_each_pair's_order": {"agree": 3, "disagree": 0}, "mean_difference": -0.06, "mean_absolute_difference_as_percent_of_the_mean_size": 6.7, "mean_absolute_difference_in_changes_between_members_as_percent_of_their_mean_size": 8.1}}}]}